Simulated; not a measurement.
{"step": "Ni(EtCp)* → Ni* + (EtCp)*", "abbreviations": {"EtCp": "ethylcyclopentadienyl, C7H9"}, "face": "NiSi(111)", "about": "Part of a network of reactions for the thermal atomic layer deposition of NiSi on itself. The slab was cut from the crystal at rev-vdW-DF2's lattice (a = 5.156, b = 3.364, c = 5.600 Å), and is 8.2 Å thick, with its lowest 57% of atoms held and Ni and Si outermost. In rev-vdW-DF2 it had the lowest surface energy, by only 1 to 3%, of 39 endings of 9 low-index faces that aren't polar, each in its smallest cell, at chemical potentials midway between those of the film's equilibria with its two neighbouring solids. In rev-vdW-DF2's tests of this slab with Cl, CO and an adatom, a finer k-mesh than the energies' moved an energy of adsorption by up to 0.01 eV (0.8%), a wider cell (where the site was the same) by 0.009 eV (0.7%), and more held layers by 0.03 eV (2.3%), where the percentages are of those energies' mean size.", "method": "Plane-wave PAW DFT in our DFT code. rev-vdW-DF2 made the structures and vibrations, from starts that learned potentials proposed, and r²SCAN+rVV10, optB88-vdW and RPBE are single points on those structures. optB88-vdW is close kin to rev-vdW-DF2, so their agreement shows little, and RPBE has no dispersion, so it binds large fragments too weakly. A star marks what is adsorbed. Each fragment is alone in its cell on a clean face, where a film that grows is crowded and rough. Energies are electronic, with no zero-point energy unless they say so. The slab is Ni42Si48, with its lowest 51 atoms held, in a cell of 1.16 nm² by 25 Å, with a dipole correction. Its k-mesh is 2×2 shifted for structures and 3×3 shifted for energies, which are extrapolated from a Gaussian smearing of 0.2 eV. Each energy had a search for lower electronic states. rev-vdW-DF2's also tested for a magnet, and the other methods have spin only where it found one. Wavenumbers are with the slab held still, so by the reduced mass the stretch of a bond to one of its atoms is too low, by up to about half where that atom is much the lighter. Reactants and products are each at their lowest found, and apart, from runs that aren't among those timed here. Atoms count as bonded within 1.22 times the sum of their covalent radii plus 0.1 Å, and hollows of different stacking aren't told apart.", "search": "The learned potential PET-MAD began 64 scans, and refined the lowest, which it also tried at 24 other places. Another learned potential climbed from 32 copies of the lowest tops. DFT tried 4 of the lowest paths, and a lower one may exist. Moves between sites and conformers are taken to be faster than the step. One calculator jumped between all these structures, which is the likely cause of any warning on its trajectory's energy.", "known_errors": ["Against 15 barriers of small molecules on Ru, Rh, Ir and NiAl, derived from measurements (three are those of functionals that match molecular beams, one of them RPBE), the mean absolute error was 0.41 eV (46% of the mean size) in rev-vdW-DF2, 0.50 (55%) in r²SCAN+rVV10, 0.35 (39%) in optB88-vdW and 0.16 (18%) in RPBE. On average rev-vdW-DF2 put the 7 from the gas 0.56 eV (77%) too low, the 5 splittings on the surface 0.29 eV (31%) too low and the 3 recombinations 0.28 eV (22%) too high. In rev-vdW-DF2, 29 differences between them of over 0.2 eV (0.87 on average) were 58% off, and 86% had the right sign. So rev-vdW-DF2 missed our pass mark (0.2 eV and 25%, with differences under 50% off and 85% right in sign). RPBE met it. Trends between faces are barely tested. No measured case had a halogen, a precursor or a large ligand, or was on Mo or a silicide.", "In all 26 whole reactions that were checked against tabulated enthalpies (of metal halides, carbonyls and RuO₄), all four methods put the way from the gaseous precursor to the film too far uphill, by a mean 1.6 to 1.9 eV a molecule (47% to 57% of the mean size). Their spread doesn't show this error, and how it's shared among the steps is unknown.", "A random 162 steps were searched again on PET-MAD alone, about three times as hard and from another seed. In rev-vdW-DF2 its top was over 0.1 eV lower (about 14% of a typical barrier) in 24, and that much higher in 11. Only 10 of the lower ones were converged saddles that lead to the products, and those were at most 0.5 eV lower.", "As a test of the program alone, VASP made r²SCAN+rVV10 single points on the same structures for 1099 steps of smaller fragments without spin. Its barriers differed from our DFT code's by a mean 0.004 eV (0.6% of their mean size), and by at most 0.03."], "outcome": "The top is a saddle that was converged on DFT's forces, with a negative curvature along its mode. DFT relaxations from its two sides gave the structures before and after it. Those could stop at 0.05 eV/Å, so either may be a shelf and no true minimum. It's the highest point of a path of several stages, not all of which DFT followed.", "top_above_the_reactants_eV": {"rev-vdW-DF2": 0.97, "r²SCAN+rVV10": 0.96, "optB88-vdW": 1.01, "RPBE": 1.17, "range": "0.21 eV, 20% of their mean size (0.05 eV without RPBE)"}, "reaction_energy_eV": {"rev-vdW-DF2": -0.3, "r²SCAN+rVV10": -0.37, "optB88-vdW": -0.25, "RPBE": -0.09, "range": "0.28 eV, 111% of their mean size (0.12 eV without RPBE)", "signs": "agree"}, "rates": {"about": "By transition-state theory, at kT/h over the highest in free energy of the top and the two sides, with no tunnelling, diffusion or count of equivalent paths. Where two fragments meet, a constant is per site, and is to be multiplied by both coverages. The adsorbate's atoms vibrate harmonically on a rigid slab, with imaginary modes and those under 50 cm⁻¹ raised to that, which understates the entropy of what is loosely bound.", "°C": [200, 300, 400], "forward": {"rev-vdW-DF2_zero_point_change_to_the_top_eV": -0.03, "rev-vdW-DF2_prefactor_over_the_top_at_300_°C_per_s": "3.0e+12", "log10_rate_constant_per_s": {"rev-vdW-DF2": [2.4, 4.2, 5.4], "r²SCAN+rVV10": [2.5, 4.3, 5.5], "optB88-vdW": [2.0, 3.9, 5.2], "RPBE": [0.4, 2.5, 4.0], "range": [2.1, 1.8, 1.5], "range_without_RPBE": [0.5, 0.4, 0.3]}}, "backward": {"rev-vdW-DF2_zero_point_change_to_the_top_eV": -0.01, "rev-vdW-DF2_prefactor_over_the_top_at_300_°C_per_s": "4.4e+13", "log10_rate_constant_per_s": {"rev-vdW-DF2": [0.2, 2.6, 4.3], "r²SCAN+rVV10": [-0.5, 2.0, 3.8], "optB88-vdW": [0.3, 2.7, 4.3], "RPBE": [0.3, 2.7, 4.4], "range": [0.8, 0.7, 0.6], "range_without_RPBE": [0.8, 0.7, 0.5]}}}, "in_rev-vdW-DF2": {"apart": {"Ni(EtCp)*": "Ni to 1 Ni and 3 Si", "Ni*": "Ni to 3 Ni and 3 Si", "(EtCp)*": "C to 1 Si (×3)"}, "along_the_path": {"before": {"eV_against_the_top_on_the_structures_mesh": -0.28, "parting_Ni1–C10_Å": 2.22, "bonded": "Ni to 1 Ni and 3 Si; C to 1 Ni; C to 1 Si"}, "top": {"eV_against_the_top_on_the_structures_mesh": 0.0, "parting_Ni1–C10_Å": 3.16, "bonded": "Ni to 2 Ni and 3 Si; C to 1 Ni; C to 1 Si"}, "after": {"eV_against_the_top_on_the_structures_mesh": -0.5, "parting_Ni1–C10_Å": 4.03, "bonded": "Ni to 5 Ni and 4 Si; C to 1 Ni; C to 1 Si"}}, "at_the_top": {"bonds_to_the_slab_Å": {"Ni1–Si(s)": [2.12, 2.17, 2.17], "Ni1–Ni(s)": [2.52, 2.72], "C14–Ni(s)": [2.23], "C16–Si(s)": [2.0]}, "own_bonds_Å": {"C2–C6": 1.53, "C6–C9": 1.5, "C9–C10": 1.38, "C10–C12": 1.43, "C12–C14": 1.41, "C9–C16": 1.47, "C14–C16": 1.5}, "bader_charge_e": -1.01, "bader_charges_e": {"Ni1": -0.52, "C2": 0.03, "C6": 0.04, "C9": -0.02, "C10": -0.05, "C12": -0.06, "C14": -0.14, "C16": -0.52}, "work_function_eV": {"clean": 4.92, "with_it": 4.16}, "d_band_centre_of_the_bonded_atoms_when_clean_eV": -2.04, "largest_move_of_a_slab_atom_Å": 0.53, "wavenumbers_cm-1": "48 56 60 74 96 131 145 211 243 248 277 302 370 420 558 591 625 738 745 799 802 855 879 896 946 967 1018 1045 1053 1063 1152 1205 1240 1284 1297 1349 1362 1384 1408 1443 1445 1493 2860 2924 2944 2989 3011 3030 3099 3109 3126", "structure_Å": "Ni1 0.00 0.00 0.14; C2 1.28 4.38 3.16; H3 0.42 5.02 3.42; H4 2.01 4.44 3.98; H5 1.74 4.80 2.26; C6 0.81 2.94 2.92; H7 0.03 2.95 2.13; H8 0.29 2.55 3.82; C9 1.89 1.97 2.56; C10 1.83 0.59 2.66; H11 0.95 0.02 2.97; C12 3.10 0.03 2.33; H13 3.37 -1.02 2.44; C14 3.99 1.06 1.99; H15 5.08 1.02 2.11; C16 3.22 2.34 2.05; H17 3.71 3.23 2.46; Ni(s) 0.69 -2.15 -1.38; Si(s) -1.45 -1.44 -0.58; Ni(s) -2.24 0.98 -0.47; Si(s) -0.13 2.10 -0.40; Si(s) 1.98 -0.58 -0.34; Ni(s) 4.00 0.29 -0.10; Si(s) 3.24 2.57 0.07"}}, "doubts": ["Some of these results are doubtful; see the notes after them."], "notes_on_the_results": {"doubts": ["On a rigid slab the saddle has no imaginary mode, so its lowest one is left out of the rates."]}, "run_times": ["a search for a fragment's poses with the learned potential PET-MAD (107 atoms): 1,003 s on 16 vCPUs (AMD EPYC).", "a search for a step's saddles with the learned potential PET-MAD (107 atoms): 5,569 s on 16 vCPUs (AMD EPYC).", "rev-vdW-DF2 search for a saddle and its ends in our DFT code, with the learned potential PET-MAD choosing the steps, 2 runs (107 atoms): 980 to 2,181 s each on 16 vCPUs (AMD EPYC).", "rev-vdW-DF2 relaxation of a slab in our DFT code (90 atoms): 40 s on 16 vCPUs (AMD EPYC).", "rev-vdW-DF2 single point on a slab in our DFT code, with a search for lower electronic states, 3 runs (90 to 107 atoms): 27 to 355 s each on 16 vCPUs (AMD EPYC).", "r²SCAN+rVV10 single point on a slab in our DFT code, with a search for lower electronic states, 2 runs (90 to 107 atoms): 126 to 309 s each on 16 vCPUs (AMD EPYC).", "optB88-vdW single point on a slab in our DFT code, with a search for lower electronic states, 2 runs (90 to 107 atoms): 44 to 112 s each on 16 vCPUs (AMD EPYC).", "RPBE single point on a slab in our DFT code, with a search for lower electronic states, 2 runs (90 to 107 atoms): 29 to 46 s each on 16 vCPUs (AMD EPYC).", "searches for saddles and their ends with a learned potential, and not DFT (107 atoms): 28 s on one shared H100.", "rev-vdW-DF2 force constants of an adsorbate by finite differences in our DFT code, 3 runs (107 atoms): 662 to 945 s each on 16 vCPUs (AMD EPYC)."]}